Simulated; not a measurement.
{"formula": "Ca3PbTe4", "space_group": "Pmmm", "property": "relaxed structure and formation energy", "method": {"name": "r²SCAN+rVV10", "program": "dft"}, "notes": ["A learned potential took the relaxation's first steps, and DFT finished it. No distortion of lower symmetry was looked for, except any that an order of spins or orbitals brings, so the crystal may be unstable against one.", "The values with spin–orbit coupling rest on a further run, with no atom moved. All the others leave it out. In our tests on four compounds of Pb, formation energies lay 0.12 eV per atom below measured enthalpies on average without the coupling, and 0.03 below with it.", "The hull is built from a list of measured and predicted phases of these elements, in the same method. Most of those were relaxed by a learned potential and then loosely by DFT, which in a few left the potential's cell as it was.", "Without spin–orbit coupling, which lowers free atoms of Tl, Pb, Bi and Po, the cohesive energy is too high.", "A label such as Ca1 counts that element's sites, in the structure's order.", "The formation energy is relative to fcc Ca, fcc Pb and trigonal Te.", "Without spin–orbit coupling, the gap in r²SCAN+rVV10 of a compound of Pb, Bi or Po can be far wider than the real one, as it is in PbTe and Bi₂Te₃.", "With spin–orbit coupling a gap in r²SCAN+rVV10 is usually too narrow, so it needn't be nearer the real one than the gap without."], "caution": "Some of these results are doubtful; see the notes after them.", "values": {"formation_energy_eV_per_atom": -1.555, "energy_above_hull_meV_per_atom": 12, "cohesive_energy_eV_per_atom": 4.03, "band_gap_eV": 1.94, "gap_is_direct": true, "least_direct_gap_eV": 1.94, "density_g_per_cm3": 5.32, "volume_Å3_per_atom": 32.68, "magnetic_order": "none", "formation_energy_with_spin_orbit_eV_per_atom": -1.524, "band_gap_with_spin_orbit_eV": 1.54, "least_direct_gap_with_spin_orbit_eV": 1.54, "dimensions_of_bonding": 3, "is_polar": false, "nearest_neighbours_Å": {"Ca–Te": 3.16, "Pb–Te": 3.2}, "neighbours": {"Ca1": "6 Te (4 at 3.16 and 2 at 3.20 Å) [CaTe₆ octahedron]", "Ca2": "6 Te (2 at 3.19 and 4 at 3.20 Å) [CaTe₆ octahedron]", "Pb": "6 Te (2 at 3.20 and 4 at 3.23 Å) [PbTe₆ octahedron]", "Te1": "6 Ca (4 at 3.19 and 2 at 3.20 Å)", "Te2": "2 Pb at 3.20 Å and 4 Ca at 3.20 Å", "Te3": "4 Ca (2 at 3.16 and 2 at 3.20 Å) and 2 Pb at 3.23 Å"}, "lowest_mixture_of_other_formulas": [{"formula": "CaTe", "space_group": "Fm-3m", "share_of_atoms": 0.75, "formation_energy_eV_per_atom": -1.927, "structure_is_from": "the Materials Project"}, {"formula": "PbTe", "space_group": "Fm-3m", "share_of_atoms": 0.25, "formation_energy_eV_per_atom": -0.489, "structure_is_from": "the Materials Project"}], "energy_above_that_mixture_meV_per_atom": 12}, "structure": {"cell": {"a": 4.517, "b": 6.392, "c": 9.057}, "sites": [["Ca", "1a", 0, 0, 0], ["Ca", "2t", 0.5, 0.5, 0.2489], ["Pb", "1c", 0, 0, 0.5], ["Te", "1e", 0, 0.5, 0], ["Te", "1g", 0, 0.5, 0.5], ["Te", "2s", 0.5, 0, 0.2445]], "relaxed_in": "r²SCAN+rVV10", "before_relaxation": {"source": "a calculated one, made by putting other elements into a structure from the Materials Project or the Crystallography Open Database and relaxing it with the learned potential PET-OMat", "space_group": "Pmmm", "cell": {"a": 4.554, "b": 6.452, "c": 9.14}, "sites": [["Ca", "1a", 0, 0, 0], ["Ca", "2t", 0.5, 0.5, 0.2487], ["Pb", "1c", 0, 0, 0.5], ["Te", "1e", 0, 0.5, 0], ["Te", "1g", 0, 0.5, 0.5], ["Te", "2s", 0.5, 0, 0.2433]]}}, "notes_on_the_results": {"notes": ["Through its 6 Te, Ca1 shares edges with 10 Ca and 2 Pb, and corners with 2 Ca (Ca–Te–Ca 180°) and 4 Pb. Through its 6 Te, Ca2 shares edges with 8 Ca and 4 Pb, and corners with 6 Ca (Ca–Te–Ca 179 to 180°). Through its 6 Te, Pb shares edges with 10 Ca and 2 Pb, and corners with 4 Ca and 2 Pb (Pb–Te–Pb 180°).", "Another structure of this formula, one from Alexandria in space group Cmmm, lies 4 meV per atom above the crystal, which counts as a tie, and has nearly the same volume.", "No moments survive from a start with parallel spins.", "The band gap is direct, at the zone-boundary point k = (0.5, 0.5, 0). Here k is in the reciprocal axes of the conventional cell."], "on_the_method": {"known_error": "On compounds with a large volume per atom in our tests, it missed measured formation enthalpies by 0.06 eV per atom and volumes by 1.7% on average. Its competing phases and elements may have used any of our builds. Put on one zero, their energies agreed within 0.13 meV per atom in nine of ten, but about one magnetic run in fifty ended in another state."}}, "run_times": {"relaxation_and_ground_state": ["The learned potential PET-MAD, first guess at the structure, which DFT may not use (8 atoms): 9 s on 4 vCPUs (AMD EPYC).", "r²SCAN+rVV10 single point, 3 runs (8 atoms): from 5 s (45 k-points) to 18 s (36 k-points, spin-polarised) on 4 vCPUs (Intel Xeon), summing to 33 s.", "r²SCAN+rVV10 relaxation (8 atoms, 36 k-points, 5 steps): 9 s on 4 vCPUs (Intel Xeon 6975P-C).", "r²SCAN+rVV10 single point with band energies (8 atoms, 36 k-points, bands at 79 k-points): 17 s on 4 vCPUs (AMD EPYC 9R45).", "r²SCAN+rVV10 single point with band energies (8 atoms, 36 k-points, bands at 38 k-points): 3 s on one H100 GPU.", "r²SCAN+rVV10+SOC single point with band energies (8 atoms, 45 k-points, bands at 11 k-points): 22 s on 4 vCPUs (Intel Xeon 6975P-C).", "r²SCAN+rVV10+SOC single point with band energies (8 atoms, 45 k-points, with a search for the band edges over many further k-points): 11 s on 16 vCPUs (AMD EPYC).", "Together these used 8.9 vCPU-minutes and 3 s of an H100."]}}